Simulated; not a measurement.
{"formula": "ZrCl2", "space_group": "P-1", "property": "Bader charges", "method": {"name": "r²SCAN+rVV10, with Bader's analysis of the density", "program": "our DFT code", "known_error": "In our tests on over 100 crystals, our DFT code's and VASP's mean charges of an element differed by 0.01 e in the median, and by about 0.3 e at most, in perchlorates, where our DFT code's match a calculation with all the electrons."}, "notes": ["Sites are numbered by element in the order of the structure's list, and are given only where an element's atoms differ by 0.05 e or more.", "A Bader charge is not an oxidation state: in a salt it's usually smaller, and in an alloy it also counts how the atoms share the space.", "Our own script averages the atoms' charges, and gives any maximum of the density on a bond between two like atoms of a non-metal or metalloid to those atoms.", "The remaining notes are on the crystal's structure and ground state.", "The crystal lies 77 meV per atom above another structure of this formula, a measured one (COD 1530902) in space group R3m.", "r²SCAN+rVV10 can choose the wrong magnetic order, or give one to a crystal that really has none."], "caution": "The crystal's structure or ground state is in some doubt; see the notes after the results.", "values": {"mean_charges_e": {"Zr": 1.41, "Cl": -0.71}, "charges_of_unlike_sites_e": {"Zr1": 1.47, "Zr2": 1.44, "Zr3": 1.32, "Cl1": -0.75, "Cl2": -0.68, "Cl3": -0.74, "Cl4": -0.72, "Cl5": -0.67, "Cl6": -0.67}, "mean_basin_volumes_Å3": {"Zr": 15.9, "Cl": 27.5}}, "structure": {"cell": {"a": 7.891, "b": 8.072, "c": 8.145, "alpha": 107.72, "beta": 107.89, "gamma": 107.04}, "sites": [["Zr", "2i", 0.0358, 0.1108, 0.3145], ["Zr", "2i", 0.1091, 0.3173, 0.0375], ["Zr", "2i", 0.2796, 0.0323, 0.0955], ["Cl", "2i", 0.0794, 0.2283, 0.6873], ["Cl", "2i", 0.15, 0.4617, 0.3783], ["Cl", "2i", 0.2361, 0.6938, 0.0826], ["Cl", "2i", 0.3172, 0.9246, 0.7797], ["Cl", "2i", 0.3803, 0.1497, 0.4525], ["Cl", "2i", 0.4604, 0.3764, 0.1519]], "relaxed_in": "r²SCAN+rVV10", "starting_structure": "a calculated one from the Materials Project"}, "ground_state": {"method": "r²SCAN+rVV10", "program": "our DFT code", "energy_above_hull_meV_per_atom": 77, "magnetic_order": "antiferromagnetic", "kind_of_order_is_decided_in_this_method": false}, "notes_on_the_results": {"notes": ["The remaining notes are on the crystal's structure and ground state.", "The crystal's relaxation began in space group R-3 with 18 atoms in the primitive cell, and didn't keep that symmetry.", "Against the structure on which the magnetic orders were first compared, the lowest one's relaxation strains the crystal by up to 1.9% and shifts atoms by up to 0.19 Å.", "Where a spin is spread over several atoms, as here, the gap in r²SCAN+rVV10 was typically about half of HSE06's in our tests."]}, "run_times": {"this_property": ["Our DFT code, r²SCAN+rVV10 single point with Bader charges (18 atoms, 96 k-points, spin-polarised): 3.7 min on 16 vCPUs (AMD EPYC)."]}}